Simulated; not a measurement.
{"fragment": "CH2NH2", "formula": "CH4N", "face": "Cu(111)", "about": "Part of a network of reactions for the thermal atomic layer deposition of Cu on itself. The slab was cut from the crystal at rev-vdW-DF2's lattice (a = 3.608 Å), and is 6.2 Å thick, with its lowest 50% of atoms held. In rev-vdW-DF2's tests of this slab with Cl, CO and an adatom, a finer k-mesh than the energies' moved an energy of adsorption by up to 0.02 eV (1.4%), a wider cell (where the site was the same) by 0.03 eV (2.2%), and more held layers by 0.04 eV (3.0%), where the percentages are of those energies' mean size.", "method": "Plane-wave PAW DFT. rev-vdW-DF2 made the structures and vibrations, from starts that learned potentials proposed, and r²SCAN+rVV10, optB88-vdW and RPBE are single points on those structures. optB88-vdW is close kin to rev-vdW-DF2, so their agreement shows little, and RPBE has no dispersion, so it binds large fragments too weakly. A star marks what is adsorbed. Each fragment is alone in its cell on a clean face, where a film that grows is crowded and rough. Energies are electronic, with no zero-point energy unless they say so. The slab is Cu64, with its lowest 32 atoms held, in a cell of 0.90 nm² by 22.5 Å, with a dipole correction. Its k-mesh is 2×2 shifted for structures and 4×4 shifted for energies, which are extrapolated from a Gaussian smearing of 0.2 eV. Each energy had a search for lower electronic states. rev-vdW-DF2's also tested for a magnet, and the other methods have spin only where it found one. Free molecules and solids were relaxed in rev-vdW-DF2 too, in cells and meshes of their own, and each method has one cutoff for them and the slab. Atoms count as bonded within 1.22 times the sum of their covalent radii plus 0.1 Å, and hollows of different stacking aren't told apart. Wavenumbers are with the slab held still, so by the reduced mass the stretch of a bond to one of its atoms is too low, by up to about half where that atom is much the lighter.", "search": "The learned potential PET-MAD relaxed 40 starts, which were made by docking it at random sites. It then tried 16 changes to the lowest. Another learned potential relaxed 96 more starts. DFT relaxed 2 of the proposed structures.", "known_errors": ["Against 9 binding energies of H, O and small molecules on Ru, Rh and Ir, derived from measurements, the mean absolute error was 0.33 eV (29% of the mean size) in rev-vdW-DF2, 0.49 (43%) in r²SCAN+rVV10, 0.33 (29%) in optB88-vdW and 0.29 (25%) in RPBE. In rev-vdW-DF2, all of them were too strong. RPBE's error is mostly that of NH₃ and two alkanes, which it binds too weakly or not at all. In rev-vdW-DF2, 7 differences between them of over 0.2 eV (0.61 on average) were 25% off, and 100% had the right sign. So rev-vdW-DF2 missed our pass mark (0.2 eV and 25%, with differences under 50% off and 85% right in sign). Trends between faces are barely tested. No measured case had a halogen, a precursor or a large ligand, or was on Mo or a compound.", "A random 75 early fragments were searched again, about three times as hard and from another seed. In rev-vdW-DF2 that found a state over 0.1 eV lower (3% of a mean formation energy) in 6 of them, by at most 0.8 eV. The larger ones among them had had about 50 to 65 starts on PET-MAD, where later ones have 112."], "formation_energy_eV": {"reaction": "CH4(g) + NH3(g) → CH2NH2* + 1.5 H2(g)", "rev-vdW-DF2": 1.34, "r²SCAN+rVV10": 1.3, "optB88-vdW": 1.32, "RPBE": 2.18, "range": "0.88 eV, 57% of their mean size (0.04 eV without RPBE)", "signs": "agree"}, "in_rev-vdW-DF2": {"bonded": "C to 1 Cu; N to 1 Cu", "bonds_to_the_slab_Å": {"C1–Cu(s)": [2.02], "N4–Cu(s)": [2.06]}, "own_bonds_Å": {"C1–H2": 1.1, "C1–H3": 1.1, "C1–N4": 1.49, "N4–H5": 1.02, "N4–H6": 1.02}, "bader_charge_e": -0.13, "bader_charges_e": {"C1": 0.09, "H2": 0.02, "H3": 0.02, "N4": -1.0, "H5": 0.37, "H6": 0.37}, "work_function_eV": {"clean": 5.02, "with_it": 4.09}, "d_band_centre_of_the_bonded_atoms_when_clean_eV": -2.44, "largest_move_of_a_slab_atom_Å": 0.15, "wavenumbers_cm-1": "45 92 132 320 422 466 531 845 985 997 1060 1275 1401 1560 2972 3039 3358 3445", "poses_and_their_eV_above_it_on_the_structures_mesh": [["C to 1 Cu; N to 1 Cu", 0.0], ["C to 1 Cu; N to 1 Cu", 0.02]], "structure_Å": "C1 0.00 0.00 2.06; H2 -0.98 0.17 2.52; H3 0.51 -0.82 2.58; N4 0.81 1.24 2.11; H5 0.34 2.01 2.60; H6 1.72 1.10 2.55; Cu(s) -0.24 -0.59 0.14; Cu(s) 1.07 1.66 0.11"}, "run_times": ["a search for a fragment's poses with the learned potential PET-MAD (70 atoms): 126 s on 16 vCPUs (AMD EPYC).", "relaxations with a learned potential, and not DFT (70 atoms): 7 s on one shared H100.", "rev-vdW-DF2 relaxation of a slab, 3 runs (64 to 70 atoms): 33 to 164 s each on 16 vCPUs (AMD EPYC).", "rev-vdW-DF2 single point on a slab, with a search for lower electronic states, 3 runs (64 to 70 atoms): 61 to 423 s each on 16 vCPUs (AMD EPYC, Intel Xeon).", "r²SCAN+rVV10 single point on a slab, with a search for lower electronic states, 2 runs (64 to 70 atoms): 156 to 188 s each on 16 vCPUs (AMD EPYC).", "optB88-vdW single point on a slab, with a search for lower electronic states, 2 runs (64 to 70 atoms): 51 to 111 s each on 16 vCPUs (AMD EPYC).", "RPBE single point on a slab, with a search for lower electronic states, 2 runs (64 to 70 atoms): 42 to 118 s each on 16 vCPUs (AMD EPYC).", "rev-vdW-DF2 force constants of an adsorbate by finite differences in the DFT code (70 atoms): 755 s on 16 vCPUs (Intel Xeon)."]}